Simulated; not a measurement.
{"formula": "AcNpO5", "space_group": "Immm", "property": "refractive index and optical absorption", "method": {"name": "r²SCAN by independent particles, moved to HSE06's gap, without excitons, local fields, phonons or spin–orbit coupling", "program": "dft", "known_error": "In our tests on 54 crystals with direct gaps over 1.2 eV, it missed the refractive index measured below the gap by 3% on average, while Abbe numbers were about a quarter too high, and absorption near the edge was often only half the measured."}, "notes": ["The onsets share the error of HSE06's gap. In our three tests on gaps that end in an empty f level, HSE06 without spin–orbit coupling lay 0 to 1.1 eV above the measured optical gap.", "The remaining notes are on the crystal's structure and ground state.", "Where empty 5f levels set the gap, that in r²SCAN can be far narrower than a hybrid functional's, and we haven't tested it against measurement.", "With spin–orbit coupling a gap in r²SCAN is usually too narrow, so it needn't be nearer the real one than the gap without."], "caution": "Some of these results are doubtful; see the notes after them.", "structure": {"cell": {"a": 4.241, "b": 6.831, "c": 8.757}, "sites": [["Ac", "2a", 0, 0, 0], ["Np", "2c", 0.5, 0.5, 0], ["O", "2d", 0.5, 0, 0.5], ["O", "4h", 0, 0.2949, 0.5], ["O", "4i", 0, 0, 0.2845]], "relaxed_in": "r²SCAN", "starting_structure": "a calculated one from the Alexandria database"}, "values": {"refractive_index_at_long_wavelengths": 2.04, "electronic_permittivity": 4.18, "refractive_index_at_589_nm": 2.12, "refractive_index_at_589_nm_by_polarisation": {"along a": 2.15, "along b": 2.11, "along c": 2.1}, "birefringence_at_long_wavelengths": 0.019, "birefringence_at_589_nm": 0.055, "abbe_number": 18, "onset_of_direct_absorption_at_1_per_μm_eV": 3.8, "onset_above_band_gap_eV": 0.78, "onset_of_direct_absorption_at_10_per_μm_eV": 3.89, "direct_absorption_at_589_nm_per_μm": 0, "efficiency_of_an_ideal_solar_cell_0.5_μm_thick_by_direct_absorption_percent": 0.6}, "ground_state": {"method": "r²SCAN", "program": "dft", "energy_above_hull_meV_per_atom": 0, "magnetic_order": "none"}, "notes_on_the_results": {"notes": ["Every transition is moved up by 1.80 eV, which makes the least direct gap 3.11 eV, as in HSE06. The band gap in HSE06 is 3.03 eV, and without phonons nothing is absorbed between the two.", "The transition across r²SCAN's least direct gap, at Γ, is forbidden or nearly so: its Kane energy 2|p|²/m is under 0.01 eV. No transition at that point up to 3.0 eV higher has a mean Kane energy of 1 eV.", "Direct absorption that is under 1 per μm, but can still matter in a thick piece, begins at the least direct gap of 3.11 eV.", "Some polarisation reaches 1 per μm at 3.79 eV, and at 3.93 eV all of them do, a spread of 0.14 eV. By axis, it is first reached at 3.79 eV along a, 3.93 eV along b and 3.87 eV along c.", "Up to 10 eV, the mean ε₂, smoothed by 0.1 eV, has peaks of 3.1 at 4.0 eV, 4.1 at 4.8 eV, 5.3 at 6.3 eV and 4.0 at 8.0 eV.", "Sunlight (AM1.5G) offers 1.7 mA/cm² above the band gap of 3.03 eV, of which a film 500 nm thick on a mirror, with no reflection at its front, absorbs 0.2 by direct transitions. With only the radiative loss of a perfect absorber with that gap, a film's efficiency would be 0.6%. That is as uncertain as the absorption near the edge.", "The shift exceeds the gap that it corrects, so the strength of the absorption near the edge is uncertain. With an empty 5f shell, the real absorption can begin far under HSE06's gap. UO₃'s begins about 1 eV under it (Wei et al., Chem. Sci. 16, 6744, 2025), and uranyl salts absorb from 2.5 eV (Skrodzki et al., Sci. Rep. 8, 11629, 2018), though our HSE06 gives UO₂F₂ a gap of 5.0 eV. If p, d or f levels of Np form a band edge, spin–orbit coupling mixes them, which can brighten a weak or forbidden transition, though not one that parity forbids, and can shrink the spread between polarisations. r²SCAN misplaces the f levels of Np, so the transitions from or to them are unreliable.", "Spin–orbit coupling, which is left out, narrows the least direct gap by 0.43 eV, and may move the onsets by as much. The Abbe number would be lower, with the edge so near to blue light. A solar cell's efficiency could be far from this one."]}, "run_times": {"this_property": ["HSE06 single point with band energies (7 atoms, 135 k-points, bands at 8 k-points): 4.1 min on 16 vCPUs (AMD EPYC).", "r²SCAN single point with independent-particle optics, 2 runs (7 atoms, 144 k-points): 20 s (1 k-point for the optics, 35 empty bands) and 2.6 min (50 empty bands, k·p interpolation between the k-points) on 4 vCPUs (Intel Xeon).", "Together these used 77 vCPU-minutes."]}}